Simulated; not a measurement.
{"subject": "Segregation of Cl in place of Ir to the coincidence interface of IrAl(110) with Ta-terminated WC-type TaN(0001)", "series": ["Guests in place of Ir at the coincidence interface of IrAl(110) with Ta-terminated WC-type TaN(0001), in which the guest changes", "Cl in place of Ir at the interfaces of IrAl (CsCl type), in which the other material or the faces that meet changes"], "method": "Plane-wave PAW r²SCAN, at a cutoff of 570 eV, with no spin–orbit coupling, zero-point energy or entropy. The periodic cell has 220 sites and one guest for every 1.14 nm² of the interface, 9.9 Å from its images. Its size is fixed, and its second interface, whose atoms are held, is 13.0 Å away across the IrAl. The learned potential PET-MAD proposed forms at the interface from 80 starts. r²SCAN relaxed 8 of those forms, mostly the likeliest to be lowest. The perfect crystal, in a cell of 128 sites, was searched likewise. Throughout, the perfect crystal included, the guest replaces one Ir atom. It may prefer another sort of site, which isn't compared here. A guest beside a vacancy wasn't tried, and a large one may lie lower there. Nor was it tried on the sites of the TaN or inside that, where it may lie lower. Relaxations ran to 0.015 eV/Å, looser than the program's default, on 4 k-points with a Gaussian smearing of 0.25 eV. Each energy is a single point on 21 k-points, at a smearing of 0.15 eV, with a search for lower electronic states, extrapolated to no smearing. In those the program solves a few k-points and interpolates to the rest, which isn't its default, and the search's trials take a coarser mesh. The other cells' meshes are about as dense. The other methods are such single points on r²SCAN's lowest structures, scaled to their own volume of IrAl: PBEsol (480 eV, lengths × 0.9984) and RPBE (480 eV, lengths × 1.0128). Neighbours are an element's atoms up to 1.25 times as far as its nearest. A Bader charge is left out where the program warned that the basins are ill-defined. A segregation energy is a form's energy less that of the guest's lowest form in the perfect crystal, so a negative one means that the interface binds it. The perfect crystal's lowest form was also relaxed in r²SCAN in a cell of 432 sites. That changes its lowest energy by -0.22 eV in r²SCAN, and the segregation energies count from there. PBEsol and RPBE take r²SCAN's change. Whether the guest would dissolve or precipitate isn't tested.", "known_errors": "In our tests on 6 cases at interfaces, twice the area moved the lowest segregation energy by 0.04 eV on average (8% of the mean size, and at most 0.11 eV), and the change in the work of separation by 0.07 eV on average (8% of the mean size, and at most 0.18 eV). Harder searches on other potentials found a form over 0.05 eV lower, in the bulk or at the interface, in none of 20 random cases, and on the faces in 4 of 20. None of those tests had a compound wire or SiO2. Perfect IrAl is barely stable against vacancies, and in r²SCAN slightly unstable. ", "lab_check": "Too few measurements could be compared to pass or fail our segregation energies at interfaces. Against the only one, a loosely measured enthalpy at Al's interface with Al₂O₃, r²SCAN bound the guest too weakly, by 57% of the measured size.", "clean_interface": {"method": "r²SCAN", "surface_cells_of_wire_and_partner": [9, 16], "angle_between_their_shortest_lattice_vectors_deg": 5.9, "wire_strain_percent": 0, "partner_principal_strains_percent": [-0.4, -4.2], "wire_thickness_A": 13.0, "partner_thickness_A": 11.1, "wire_atoms_in_a_full_layer": 18, "wire_atoms_added_at_the_interface": 0, "wires_outer_layers": [{"atoms": 18, "spacing_from_the_partners_first_layer_A": 2.38}], "pairs_across_the_interface": {"Al-N": {"shortest_A": 3.87}, "Al-Ta": {"shortest_A": 2.74, "within_3.49_A": {"pairs_per_nm2": 24.5, "mean_A": 2.96}}, "Ir-N": {"shortest_A": 3.82}, "Ir-Ta": {"shortest_A": 2.73, "within_3.73_A": {"pairs_per_nm2": 27.2, "mean_A": 3.01}}}, "work_of_separation_J_m2": 4.76, "work_of_parting_one_layer_within_the_wire_J_m2": 3.9, "found_by": "learned potentials' searches over translations and the number of the wire's formula units, with the lowest forms relaxed in r²SCAN. The orientation and termination were chosen, and the interface was kept sharp."}, "in_the_perfect_crystal": [{"form": "in place of Ir", "r²SCAN": {"site_without_the_guest": {"neighbours": "8 Al at a mean 2.59 Å and 6 Ir at a mean 2.99 Å", "Voronoi_volume_A3": 13.4}, "guest_off_that_site_A": 0.64, "guest_to_neighbours_A": {"Al": [2.35, 2.37, 2.39, 2.41, 2.91, 2.93], "Ir": [2.48]}, "guest_Voronoi_volume_A3": 13.5, "largest_move_of_the_host_A": 0.12, "guest_Bader_charge_e": -1.1}}], "at_the_interface": [{"form": "in place of Ir, 0.5 Å from the plane", "such_places_per_nm2": 0.88, "r²SCAN": {"site_without_the_guest": {"neighbours": "6 Al at a mean 2.57 Å, 3 Ta at a mean 2.95 Å and 4 Ir at a mean 3.01 Å", "Voronoi_volume_A3": 14.2}, "guest_off_that_site_A": 0.73, "guest_to_neighbours_A": {"Ta": [2.33, 2.47, 2.48], "Al": [2.55, 2.68, 2.71, 2.92, 3.02, 3.15], "Ir": [3.1, 3.34, 3.48, 3.57]}, "guest_Voronoi_volume_A3": 14.9, "largest_move_of_the_host_A": 0.13, "segregation_energy_eV": -1.63}}, {"form": "in place of Ir, 0.4 Å from the plane", "such_places_per_nm2": 0.88, "r²SCAN": {"site_without_the_guest": {"neighbours": "6 Al at a mean 2.61 Å, 3 Ta at a mean 2.88 Å and 4 Ir at a mean 3.03 Å", "Voronoi_volume_A3": 14.6}, "guest_off_that_site_A": 0.76, "guest_to_neighbours_A": {"Ta": [2.3, 2.38, 2.44], "Al": [2.67, 2.72, 2.91, 2.92, 3.07, 3.25], "Ir": [3.07, 3.36, 3.58, 3.66], "N": [3.1]}, "guest_Voronoi_volume_A3": 15.3, "largest_move_of_the_host_A": 0.16, "segregation_energy_eV": -1.58}}, {"form": "in place of Ir, 0.4 Å from the plane", "such_places_per_nm2": 0.88, "r²SCAN": {"site_without_the_guest": {"neighbours": "6 Al at a mean 2.61 Å, 3 Ta at a mean 2.88 Å and 4 Ir at a mean 3.01 Å", "Voronoi_volume_A3": 14.4}, "guest_off_that_site_A": 0.76, "guest_to_neighbours_A": {"Ta": [2.3, 2.4, 2.4], "Al": [2.64, 2.79, 2.79, 2.93, 3.1, 3.21], "N": [3.09], "Ir": [3.1, 3.27, 3.59, 3.66]}, "guest_Voronoi_volume_A3": 15.1, "largest_move_of_the_host_A": 0.15, "segregation_energy_eV": -1.53}}, {"form": "in place of Ir, 0.6 Å from the plane", "such_places_per_nm2": 0.88, "r²SCAN": {"site_without_the_guest": {"neighbours": "6 Al at a mean 2.57 Å, 3 Ta at a mean 2.95 Å and 4 Ir at a mean 3.00 Å", "Voronoi_volume_A3": 14.2}, "guest_off_that_site_A": 0.75, "guest_to_neighbours_A": {"Ta": [2.33, 2.44, 2.51], "Al": [2.5, 2.59, 2.79, 2.92, 3.05, 3.12], "Ir": [3.15, 3.26, 3.42, 3.64]}, "guest_Voronoi_volume_A3": 14.7, "largest_move_of_the_host_A": 0.21, "segregation_energy_eV": -1.47}}, {"form": "in place of Ir, 0.5 Å from the plane", "such_places_per_nm2": 0.88, "r²SCAN": {"site_without_the_guest": {"neighbours": "6 Al at a mean 2.59 Å, 3 Ta at a mean 2.96 Å and 4 Ir at a mean 3.05 Å", "Voronoi_volume_A3": 14.6}, "guest_off_that_site_A": 0.73, "guest_to_neighbours_A": {"Ta": [2.33, 2.43, 2.53], "Al": [2.61, 2.64, 2.8, 2.92, 2.99, 3.18], "Ir": [3.05, 3.43, 3.52, 3.55]}, "guest_Voronoi_volume_A3": 15.1, "largest_move_of_the_host_A": 0.23, "segregation_energy_eV": -1.46}}, {"form": "in place of Ir, 0.4 Å from the plane", "such_places_per_nm2": 0.88, "r²SCAN": {"site_without_the_guest": {"neighbours": "6 Al at a mean 2.59 Å, 3 Ta at a mean 2.91 Å and 4 Ir at a mean 2.99 Å", "Voronoi_volume_A3": 14.3}, "guest_off_that_site_A": 0.8, "guest_to_neighbours_A": {"Ta": [2.31, 2.36, 2.44], "Al": [2.55, 2.64, 2.93, 2.94, 3.15, 3.18], "N": [3.1], "Ir": [3.14, 3.2, 3.51, 3.76]}, "guest_Voronoi_volume_A3": 14.8, "largest_move_of_the_host_A": 0.14, "segregation_energy_eV": -1.45}}, {"form": "in place of Ir, 0.4 Å from the plane (the roomiest site)", "such_places_per_nm2": 0.88, "r²SCAN": {"site_without_the_guest": {"neighbours": "6 Al at a mean 2.62 Å, 3 Ta at a mean 2.92 Å and 4 Ir at a mean 3.06 Å", "Voronoi_volume_A3": 14.7}, "guest_off_that_site_A": 0.81, "guest_to_neighbours_A": {"Ta": [2.3, 2.37, 2.49], "Al": [2.54, 2.8, 2.88, 3.04, 3.04], "Ir": [3.02, 3.47, 3.51, 3.73], "N": [3.12]}, "guest_Voronoi_volume_A3": 15.4, "largest_move_of_the_host_A": 0.26, "segregation_energy_eV": -1.37}}, {"form": "in place of Ir, 2.5 Å from the plane (the tightest site)", "such_places_per_nm2": 0.88, "r²SCAN": {"site_without_the_guest": {"neighbours": "8 Al at a mean 2.59 Å and 6 Ir at a mean 2.99 Å", "Voronoi_volume_A3": 13.4}, "guest_off_that_site_A": 0.88, "guest_to_neighbours_A": {"Al": [2.26, 2.27, 2.65, 2.72, 2.79, 2.8], "Ir": [2.55, 2.67]}, "guest_Voronoi_volume_A3": 14.1, "largest_move_of_the_host_A": 0.46, "segregation_energy_eV": 0.1}}], "lowest_form": {"segregation_energy_eV": {"r²SCAN": -1.63, "PBEsol": -1.6, "RPBE": -1.42}, "agreement": "The methods agree on the sign. In r²SCAN, PBEsol and RPBE the interface binds the guest. They span 0.21 eV, or 13% of the largest."}, "cohesion": {"method": "The cell is parted between its two materials by 13 Å of vacuum, with a dipole correction, and relaxed. The change in the work of separation is the guest's energy on the faces less that in its lowest form at the interface (Rice and Wang's measure), so a positive one strengthens it and a negative one embrittles it. This is ideal brittle parting, with no plasticity, and it matters only as far as the guest gathers there. r²SCAN relaxed 3 of the potential's forms on the faces. The two materials stay joined at the cell's second interface.", "lab_check": "This sort missed its lab check, of the sign of a guest's effect on adhesion. With the guest in the lowest form that counted on either face, r²SCAN (in some cases r²SCAN+rVV10) had the right sign in 12 of 13 cases where it lowers a measured adhesion, and in 6 of 11 where it raises one (3 of 11 before we found values on oxides' faces unsound, and stopped counting them). With the guest kept on the wire's face those were 9 of 13 and 9 of 11. Most of the measurements are loose, and a bare face can be far more reactive than a real one.", "doubts": ["Some of these results are doubtful; see the notes after them."], "with_the_guest_on_the_face_of_the_wire": {"form": "1.7 Å beyond the outermost plane of the face of IrAl, with one Ir site left empty 2.6 Å away", "r²SCAN": {"site_without_the_guest": {"neighbours": "6 Al at a mean 2.56 Å and 4 Ir at a mean 2.98 Å"}, "guest_off_that_site_A": 2.59, "guest_to_neighbours_A": {"Al": [2.25], "Ir": [2.51]}, "largest_move_of_the_host_A": 0.18, "guest_Bader_charge_e": -0.72, "change_in_work_function_eV": -0.03, "segregation_energy_eV": -5.08}, "change_in_work_of_separation_eV_per_guest": {"r²SCAN": -3.46, "PBEsol": -2.89, "RPBE": -3.23}, "at_this_coverage": {"r²SCAN": {"J_m2": -0.49, "percent_of_the_clean_work": -10.2}}, "agreement": "The methods agree on the sign. In r²SCAN, PBEsol and RPBE it lowers the work of this parting, which isn't the easiest. They span 0.57 eV, or 16% of the largest."}, "with_the_guest_on_the_face_of_the_other_material": {"form": "1.9 Å beyond the outermost plane of the face of TaN, with one Ir site left empty on the other face", "r²SCAN": {"site_without_the_guest": {"neighbours": "6 Al at a mean 2.56 Å and 4 Ir at a mean 2.98 Å"}, "guest_to_neighbours_A": {"Ta": [2.52, 2.53, 2.53], "N": [3.31]}, "largest_move_of_the_host_A": 0.17, "guest_Bader_charge_e": -0.69, "change_in_work_function_eV": -0.21, "segregation_energy_eV": -6.4}, "change_in_work_of_separation_eV_per_guest": {"r²SCAN": -4.78, "PBEsol": -4.19, "RPBE": -4.37}, "at_this_coverage": {"r²SCAN": {"J_m2": -0.67, "percent_of_the_clean_work": -14.1}}, "agreement": "The methods agree on the sign. In r²SCAN, PBEsol and RPBE it lowers the work of separation of the interface. They span 0.59 eV, or 12% of the largest."}, "notes_on_the_results": {"doubts": ["In r²SCAN, on the faces, the cell without the guest is magnetic, which may be an artefact.", "The clean IrAl parts more easily within itself, so this isn't where the joint would break, and its own atoms may also gain by staying on the other face."]}}, "structure": {"about": "The lowest form at the interface, relaxed in r²SCAN, in Å, from the guest outwards. The interface is normal to z.", "cell": [[8.981, 4.234, 0.0], [-8.981, 8.467, 0.0], [-0.547, 1.34, 24.128]], "atoms": "Cl 0.00 0.00 0.00; Ta -1.13 0.93 1.82; Ta -0.02 -1.76 1.73; Ta 1.66 0.63 1.72; Al 1.44 -1.98 -0.73; Al -1.65 -1.97 -0.75; Al 1.41 2.20 -0.72; Al -1.78 2.22 -0.67; Al 1.30 0.13 -2.72; Ir 3.01 0.12 -0.75; Al -1.65 0.14 -2.68; Ir -3.28 0.08 -0.64; Ir -0.16 -1.98 -2.86; N -1.29 -0.76 3.21; Ir -0.19 2.24 -2.78; Ta -2.82 -1.51 1.71; N 0.42 1.66 3.22; N 1.53 -1.01 3.20; Ta 0.64 3.33 1.72; Ta 2.84 -1.98 1.70; Ir -0.15 -4.01 -0.65; Ta -3.83 1.20 1.77; Ir -0.30 4.36 -0.59; N -2.38 1.93 3.26; Ir 2.84 -1.98 -2.87; Ta -2.13 3.60 1.73; Ir 2.83 2.24 -2.84; N -0.13 -3.41 3.17; Ir -3.16 -1.99 -2.86; N 3.21 1.36 3.17; Ta -1.64 -4.16 1.69; Ta 4.47 0.33 1.68; Ir -3.22 2.24 -2.78; Al 4.33 -1.97 -0.67; Ta 1.22 -4.39 1.71; Ta 3.39 3.04 1.72; Ta -1.07 0.93 4.66; Ir -0.18 0.13 -4.91; Ta 0.05 -1.72 4.64; Ir 2.79 -4.06 -0.65; Ta 1.73 0.66 4.64; Al -4.60 -2.03 -0.72; Al 1.31 -4.09 -2.79; Al 4.36 0.13 -2.84; N -4.07 -0.47 3.20; Al -1.65 -4.09 -2.81; Al 1.27 4.35 -2.73; Al -4.77 2.25 -0.63; N -2.96 -3.15 3.17; N -0.67 4.31 3.21; Al -1.71 4.35 -2.74; Al -4.72 0.12 -2.72; Al 1.32 -1.99 -4.94; Ir -3.25 4.40 -0.62; Al 1.30 2.25 -4.89; N 2.69 -3.65 3.18; N 4.35 -1.27 3.19; Al -1.67 -1.98 -4.94; N 2.12 4.04 3.21; Ta -2.76 -1.46 4.63; Al -1.68 2.24 -4.87; Ir 2.81 0.13 -4.94; Ta 0.62 3.32 4.65; Ta 2.86 -1.98 4.63; Ir -3.18 0.13 -4.89; Ir 5.91 0.15 -0.67; Ta -3.87 1.20 4.67; Ta -0.42 5.99 1.76; N -1.26 -0.74 6.09; Ta -2.18 3.59 4.66; N 0.43 1.65 6.10; Ir -6.31 0.12 -0.58; N 1.55 -1.01 6.09; Ta 5.71 -2.23 1.73; Ta -1.63 -4.10 4.63; Ir -0.18 -4.12 -4.95; N -5.16 2.19 3.24; Ta 1.18 -4.36 4.64; Ta -4.94 3.84 1.72; Ta 4.54 0.40 4.62; Ta 3.42 3.05 4.64; Al 4.29 -4.10 -2.77; N -3.47 4.57 3.20; Ir -0.19 4.37 -4.90; Ir 5.82 -1.97 -2.84; Ir -0.20 -6.21 -2.80; N -2.38 1.91 6.11; Al 4.31 -1.98 -4.94; N -0.14 -3.39 6.10; Ta -6.59 1.49 1.78; Ir 2.81 -4.11 -4.92; N 3.24 1.38 6.08; Al -4.67 -1.98 -4.93; Al -4.68 2.24 -4.88; Al 1.30 0.13 -7.03; Ir -6.21 2.25 -2.78; Al -1.68 0.13 -7.01; Ir -3.18 4.36 -4.90; Ir -0.19 -1.98 -7.05; N -4.06 -0.47 6.10; Ir -0.18 2.24 -7.00; N -2.94 -3.12 6.08; N -0.69 4.29 6.11; Al 7.28 -1.97 -0.65; Ta -0.49 5.97 4.66; N 4.35 -1.27 6.09; N 2.67 -3.65 6.10; N 2.12 4.03 6.11; Ir 5.81 0.13 -4.95; Ta 5.67 -2.24 4.64; Ta -1.06 0.94 7.55; Ta 0.06 -1.71 7.55; Ta 1.75 0.67 7.53; Ta -4.99 3.85 4.65; Ir 2.80 -1.99 -7.06; Ir -6.18 0.13 -4.89; Ir 2.81 2.24 -7.02; Ir -3.18 -1.99 -7.04; Ir -3.17 2.25 -6.99; N 7.18 -1.53 3.21; Al -7.76 2.28 -0.63; Ta -2.74 -1.44 7.55; Al 1.31 -4.10 -7.05; Al 4.29 0.13 -7.05; Ta -6.67 1.47 4.67; Ta 0.63 3.32 7.56; N -5.18 2.18 6.12; Ta 2.86 -1.98 7.55; Al -1.68 -4.10 -7.06; Al 1.32 4.36 -7.00; N -3.50 4.56 6.11; Al -4.67 0.13 -7.00; Al -1.67 4.36 -7.01; Ta -3.87 1.20 7.57; Ta -2.19 3.58 7.57; Ta -1.63 -4.10 7.55; Ta 1.17 -4.36 7.56; Ta 4.55 0.41 7.54; Ta 3.43 3.06 7.55; N -7.96 2.45 3.23; Al 7.30 -1.99 -4.93; N -1.23 -0.71 8.99; N 0.46 1.66 8.97; Ir -0.20 0.14 -9.13; N 1.56 -0.98 8.98; Al 4.31 -4.10 -7.02; Ir 5.80 -1.99 -7.04; Al -7.68 2.25 -4.90; Ir -0.18 -6.22 -7.03; N -2.36 1.92 8.99; Al 1.31 2.25 -9.15; Al 1.29 -1.99 -9.23; N 7.16 -1.53 6.11; Al -1.67 2.25 -9.13; Al -1.71 -1.99 -9.20; Ir 2.78 0.13 -9.16; Ir -6.17 2.25 -7.00; N -0.14 -3.38 9.00; Ir -3.18 0.15 -9.10; N 3.27 1.40 8.97; Ta -0.51 5.96 7.57; Ta 5.66 -2.25 7.56; Ta -5.00 3.84 7.57; N -4.04 -0.46 9.00; N -2.93 -3.10 8.98; N -0.70 4.27 9.03; Ir -0.19 -4.10 -9.15; N 4.35 -1.27 8.99; Ir -0.16 4.36 -9.08; N 2.65 -3.66 9.03; N 2.13 4.02 9.02; Ta -6.68 1.46 7.57; N -7.99 2.44 6.12; Al 4.29 -1.99 -9.22; Ir 2.82 -4.11 -9.12; Al -4.65 2.25 -9.12; Al -4.69 -1.98 -9.18; Ta -0.99 0.96 10.44; Ta 0.08 -1.70 10.45; Ta 1.83 0.70 10.42; N -5.19 2.17 9.00; N -3.53 4.53 9.03; Ir 5.78 0.13 -9.16; Ta -2.69 -1.43 10.46; Ir -6.16 0.14 -9.08; Ta 2.83 -1.98 10.46; Ta 0.65 3.29 10.49; Al 1.33 -6.22 -9.14; Ta -3.83 1.22 10.47; Ta -2.20 3.52 10.50; Al 1.24 0.16 -11.30; Ta -1.65 -4.14 10.47; Ta 4.60 0.40 10.44; Al -1.73 0.16 -11.28; Ta 1.09 -4.44 10.50; Ta 3.49 3.05 10.48; Ir -0.18 2.30 -11.27; Ir -0.29 -1.96 -11.34; Ir 5.82 -4.11 -9.10; N 7.13 -1.55 9.00; Ir 2.73 -2.01 -11.35; Ir 2.77 2.32 -11.29; Al 7.30 -1.99 -9.17; Ir -3.13 2.28 -11.26; Ir -3.26 -1.93 -11.32; Ta -0.56 5.92 10.48; Al 4.23 0.14 -11.30; Al 1.33 -4.14 -11.27; Ta 5.61 -2.29 10.46; Al -1.71 -4.12 -11.29; Al 1.36 4.40 -11.26; Al -1.60 4.38 -11.25; Al -4.68 0.17 -11.27; Ta -5.07 3.76 10.52; N -8.02 2.43 9.01; Ta -6.70 1.46 10.48; Al 4.38 -4.12 -11.23; Ir -0.12 -6.24 -11.21; Ir 5.82 -2.03 -11.28; Ir -6.09 2.26 -11.23"}, "run_times": ["relaxations with the learned potential PET-MAD, which propose the guest's sites, 3 runs (128 to 220 atoms): 66 to 523 s each on 16 vCPUs (AMD EPYC, Intel Xeon).", "r²SCAN relaxation, 3 runs (128 atoms): 104 to 295 s each on 8 vCPUs (AMD EPYC, Intel Xeon).", "r²SCAN single point, with a search for lower electronic states, in the DFT code, 2 runs (128 to 220 atoms): 34 to 899 s each on one H200.", "r²SCAN single point, with a search for lower electronic states, in the DFT code, 2 runs (128 atoms): 288 to 322 s each on 16 vCPUs (AMD EPYC, Intel Xeon).", "PBEsol stresses of the perfect crystal, for its lattice, in the DFT code (2 atoms): 8 s on 16 vCPUs (AMD EPYC).", "PBEsol single point, with a search for lower electronic states, in the DFT code, 2 runs (128 atoms): 142 to 489 s each on 16 vCPUs (AMD EPYC, Intel Xeon).", "RPBE stresses of the perfect crystal, for its lattice, in the DFT code (2 atoms): 8 s on 16 vCPUs (AMD EPYC).", "RPBE single point, with a search for lower electronic states, in the DFT code, 2 runs (128 atoms): 145 to 265 s each on 16 vCPUs (Intel Xeon).", "r²SCAN relaxation, 2 runs (220 atoms): 25 s each on one H200.", "r²SCAN relaxation, 8 runs (220 atoms): 524 to 1,154 s each on 16 vCPUs (AMD EPYC, AMD EPYC 9R45, Intel Xeon).", "r²SCAN single point, with a search for lower electronic states, in the DFT code (220 atoms): 1,474 s on 32 vCPUs (AMD EPYC).", "r²SCAN relaxation, 7 runs (220 to 432 atoms): 21 to 38 s each on one H100.", "r²SCAN single point, with a search for lower electronic states, in the DFT code, 13 runs (128 to 432 atoms): 48 to 610 s each on one H100.", "PBEsol single point, with a search for lower electronic states, in the DFT code, 3 runs (220 atoms): 40 to 73 s each on one H100.", "PBEsol single point, with a search for lower electronic states, in the DFT code, 2 runs (220 atoms): 41 to 67 s each on one H200.", "RPBE single point, with a search for lower electronic states, in the DFT code, 3 runs (220 atoms): 38 to 102 s each on one H100.", "RPBE single point, with a search for lower electronic states, in the DFT code, 2 runs (220 atoms): 46 to 72 s each on one H200.", "r²SCAN relaxation, in which at least one calculation stopped for want of memory: 751 s on 16 vCPUs (AMD EPYC)."]}